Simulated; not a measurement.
{"formula": "Sc2Mg8Ag", "space_group": "P4/mmm", "property": "Bader charges", "method": {"name": "r²SCAN, with Bader's analysis of the density", "program": "our DFT code", "known_error": "In our tests on over 100 crystals, our DFT code's and VASP's mean charges of an element differed by 0.01 e in the median, and by about 0.3 e at most, in perchlorates, where our DFT code's match a calculation with all the electrons."}, "notes": ["Sites are numbered by element in the order of the structure's list, and are given only where an element's atoms differ by 0.05 e or more.", "A Bader charge is not an oxidation state: in a salt it's usually smaller, and in an alloy it also counts how the atoms share the space.", "Our own script averages the atoms' charges, and gives any maximum of the density on a bond between two like atoms of a non-metal or metalloid to those atoms.", "Electrons between the atoms, as in an electride, count as an atom's unless the density has a maximum there."], "values": {"mean_charges_e": {"Sc": 0.96, "Mg": 0.23, "Ag": -3.8}, "charges_of_unlike_sites_e": {"Mg1": -0.41, "Mg2": -0.25, "Mg3": 0.8}, "mean_basin_volumes_Å3": {"Sc": 17.8, "Mg": 19.7, "Ag": 56.4}}, "structure": {"cell": {"a": 4.763, "c": 10.998}, "sites": [["Sc", "2g", 0, 0, 0.3184], ["Mg", "2e", 0, 0.5, 0.5], ["Mg", "2h", 0.5, 0.5, 0.3239], ["Mg", "4i", 0, 0.5, 0.1366], ["Ag", "1a", 0, 0, 0]], "relaxed_in": "r²SCAN", "starting_structure": "a calculated one from the Alexandria database"}, "ground_state": {"method": "r²SCAN", "program": "our DFT code", "energy_above_hull_meV_per_atom": 31, "magnetic_order": "none"}, "run_times": {"this_property": ["Our DFT code, r²SCAN single point with Bader charges (11 atoms, 384 k-points): 22 s on 4 vCPUs (AMD EPYC)."]}}